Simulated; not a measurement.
{"formula": "Ca2Ni6SiP", "space_group": "R-3m", "property": "Bader charges", "method": {"name": "r²SCAN, with Bader's analysis of the density", "program": "our DFT code", "known_error": "In our tests on over 100 crystals, our DFT code's and VASP's mean charges of an element differed by 0.01 e in the median, and by about 0.3 e at most, in perchlorates, where our DFT code's match a calculation with all the electrons."}, "notes": ["A Bader charge is not an oxidation state: in a salt it's usually smaller, and in an alloy it also counts how the atoms share the space.", "Our own script averages the atoms' charges, and gives any maximum of the density on a bond between two like atoms of a non-metal or metalloid to those atoms.", "Electrons between the atoms, as in an electride, count as an atom's unless the density has a maximum there."], "values": {"mean_charges_e": {"Ca": 1.41, "Ni": -0.38, "Si": 0.16, "P": -0.7}, "mean_basin_volumes_Å3": {"Ca": 13.9, "Ni": 15.4, "Si": 15.7, "P": 16.5}}, "structure": {"cell": {"a": 5.917, "c": 15.097}, "sites": [["Ca", "6c", 0, 0, 0.2914], ["Ni", "18h", 0.1346, 0.8654, 0.1193], ["Si", "3a", 0, 0, 0], ["P", "3b", 0, 0, 0.5]], "relaxed_in": "r²SCAN", "starting_structure": "a calculated one from the Alexandria database"}, "ground_state": {"method": "r²SCAN", "program": "our DFT code", "energy_above_hull_meV_per_atom": 90, "magnetic_order": "none"}, "run_times": {"this_property": ["Our DFT code, r²SCAN single point with Bader charges (10 atoms, 9×9×9 k-mesh): 49 s on 4 vCPUs (Intel Xeon)."]}}